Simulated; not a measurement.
{"series": "H, at the vacancy that O135 leaves in a stack of amorphous Al₂O₃ on amorphous InGa₃Zn₂O₈, and in stacks made from the same glass, by the channel's share of In among In and Ga", "what_changes": "the channel's share of In among In and Ga, and with it the glass's own bonds and built-in field, as it rearranged when its cations were replaced. So a change between members is partly an accident of this small cell, and needn't have the sign of the mean over a film", "about": "These values are gathered from the members' own records, and the series may have further members that aren't given here. A pair of members is compared in the methods that have both. The methods disagree on it if two put it in opposite orders, each by more than any stated margin, and it's otherwise too close to tell if one is within that margin. Signs are counted likewise. A percentage is null where the mean size is within the margin. Agreement between methods doesn't show that they're right.", "quantities": [{"quantity": "the binding energy against the free atoms or radicals, in eV, with the Fermi level at mid-gap in the material that each member names", "methods_and_checks": [{"for": ["25%: a vacancy of O, with amorphous InGa₃Zn₂O₈", "75%: a vacancy of O, with amorphous In₃GaZn₂O₈"], "about": "Plane-wave PAW DFT, with waves that fade out about a cutoff of 510 eV and end at 561, the one k-point (¼, ¼, ¼) and 0.01 eV of Gaussian smearing. The meta-GGA r²SCAN and the screened hybrid HSE06 each relaxed all the atoms, at a fixed lattice. The learned potential PET-MAD proposed the forms. Each defect is in its lowest held charge, and a group such as OH is whole unless a note says otherwise. A layer's band edges are calculated apart, in the same functional on a k-mesh, and lined up by the potential at its inner atoms. They are the bulk material's, and lack a thin layer's confinement, though a monolayer's are those of the lone sheet. A crystal's have r²SCAN's shift from spin–orbit coupling, which nothing else has, and a glass's lie in the tails of its bands. Against 10 measured activation energies of H₂'s reaction with dangling bonds and of the H's loss, with zero-point terms, HSE06 was 0.35 eV off on average (16% of their size). That missed our marks, but beat predicting no change between like cases. The others' mean misses were: HISS 0.36 eV (17%), r²SCAN 0.39 eV (18%). At the Si and Ge of a channel, its barriers counted from H₂ in the gas were on average 0.33 eV too low (21%), and its energies to free an H atom 0.48 eV too high (18%). Some of the measured barriers count from H₂ dissolved in the oxide, which could move that first error by 0.1 eV (6%) either way. Those are all in Si, SiGe, SiC or SiO₂, and no other material's, passivant's or step's energy was checked. r²SCAN's anharmonic X–H stretches were on average 2.6% from 12 measured ones, some of them on free surfaces. That failed our check, as it did no better between like cases than predicting no change. Against 10 measured levels of dangling bonds at Si and SiC under SiO₂, HSE06 was 0.58 eV off on average (28% of the gap). That failed our check, as it did no better between like cases than predicting no change. On Si its +1/0 levels were on average 0.31 eV too low (28%), and its 0/−1 levels 0.13 eV too high (12%). On SiC those of a C adatom over a second-layer C, which may not be the measured centre, were 2.01 eV too high (62%). Against 46 measured levels of main-group defects in bulk crystals, placed in the middle of such stacks' channels, HSE06 gave a value for 43, and was 0.13 eV off on average (7% of the gap). That missed our marks, but beat predicting no change between like cases. Against 24 measured levels of transition metals placed likewise, HSE06 was 0.18 eV off on average (13% of the gap). That passed our check. Against 9 measured levels in insulators, which are less surely assigned, HSE06 gave a value for 7, and was 0.54 eV off on average (8% of the insulator's calculated gap), mostly too low. That missed our marks, but beat predicting no change between like cases. Against 36 measured valence offsets at insulators, HSE06 was 0.73 eV off on average (36% of their size), mostly too low. That missed our marks, but beat predicting no change between like cases. HSE06's isotropic hyperfine couplings were a median of 22% from 9 measured ones. That missed our marks, but beat predicting no change between like cases."}, {"for": ["50%: a vacancy of O, with amorphous InGaZnO₄"], "about": "Plane-wave PAW DFT, with waves that fade out about a cutoff of 510 eV and end at 561, the one k-point (¼, ¼, ¼) and 0.01 eV of Gaussian smearing. The meta-GGA r²SCAN and the screened hybrid HSE06 each relaxed all the atoms, at a fixed lattice. The learned potential PET-MAD proposed the forms. Each defect is in its lowest held charge, and a group such as OH is whole unless a note says otherwise. A layer's band edges are calculated apart, in the same functional on a k-mesh, and lined up by the potential at its inner atoms. They are the bulk material's, and lack a thin layer's confinement, though a monolayer's are those of the lone sheet. A crystal's have r²SCAN's shift from spin–orbit coupling, which nothing else has, and a glass's lie in the tails of its bands. Against 10 measured activation energies of H₂'s reaction with dangling bonds and of the H's loss, with zero-point terms, HSE06 was 0.35 eV off on average (16% of their size). That missed our marks, but beat predicting no change between like cases. The others' mean misses were: HISS 0.36 eV (17%), r²SCAN 0.39 eV (18%). At the Si and Ge of a channel, its barriers counted from H₂ in the gas were on average 0.33 eV too low (21%), and its energies to free an H atom 0.48 eV too high (18%). Some of the measured barriers count from H₂ dissolved in the oxide, which could move that first error by 0.1 eV (6%) either way. Those are all in Si, SiGe, SiC or SiO₂, and no other material's, passivant's or step's energy was checked. r²SCAN's anharmonic X–H stretches were on average 2.6% from 12 measured ones, some of them on free surfaces. That failed our check, as it did no better between like cases than predicting no change. Against 10 measured levels of dangling bonds at Si and SiC under SiO₂, HSE06 was 0.58 eV off on average (28% of the gap). That failed our check, as it did no better between like cases than predicting no change. On Si its +1/0 levels were on average 0.31 eV too low (28%), and its 0/−1 levels 0.13 eV too high (12%). On SiC those of a C adatom over a second-layer C, which may not be the measured centre, were 2.01 eV too high (62%). Against 46 measured levels of main-group defects in bulk crystals, placed in the middle of such stacks' channels, HSE06 gave a value for 43, and was 0.13 eV off on average (7% of the gap). That missed our marks, but beat predicting no change between like cases. Against 24 measured levels of transition metals placed likewise, HSE06 was 0.18 eV off on average (13% of the gap). That passed our check. Against 9 measured levels in insulators, which are less surely assigned, HSE06 gave a value for 7, and was 0.54 eV off on average (8% of the insulator's calculated gap), mostly too low. That missed our marks, but beat predicting no change between like cases. Against 36 measured valence offsets at insulators, HSE06 was 0.73 eV off on average (36% of their size), mostly too low. That missed our marks, but beat predicting no change between like cases. HSE06's isotropic hyperfine couplings were a median of 22% from 9 measured ones. That missed our marks, but beat predicting no change between like cases. For amorphous Al₂O₃ on amorphous InGaZnO₄, the HSE06 barrier for holes from amorphous InGaZnO₄ into amorphous Al₂O₃, as a mean over its interfaces, is 1.21 eV (127%) under one laboratory's measurement, and has the opposite sign, so which side's band edge is the higher is probably wrong here."}], "members": [{"member": "25%: a vacancy of O, with amorphous InGa₃Zn₂O₈", "note": "At mid-gap HSE06 has the charge +2 when bare, and +3 with the passivant. In HSE06's charge +3 the passivant has left the vacancy's neighbours, and bonds only to O109. That charge's energies and levels are those of the open vacancy with the passivant beside it. In HSE06's charge +2 the passivant has left the vacancy's neighbours, and bonds only to O67. The vacancy has itself moved or spread, so that charge's energies and levels include a rearrangement, which the bare defect's may lack. In HSE06's charge +1 the passivant has left the vacancy's neighbours, and bonds only to O67. The vacancy has itself moved or spread, so that charge's energies and levels include a rearrangement, which the bare defect's may lack. With the passivant: In HSE06 these atoms have left their sites in the clean stack, by up to 2.6 Å: in charge +2 and +1, O67. The energies and levels of such a charge include that rearrangement. With the passivant: In HSE06's charge +3 the stack has rebonded well beyond the defect, and an atom over 5 Å away has moved by over 1 Å. Its energy and levels include that rearrangement."}, {"member": "50%: a vacancy of O, with amorphous InGaZnO₄", "note": "At mid-gap HSE06 has the charge +2 when bare, and +3 with the passivant. In HSE06's charge +3 the passivant has left the vacancy's neighbours, and bonds only to O93. That charge's energies and levels are those of the open vacancy with the passivant beside it.", "HSE06": 4.13, "HISS": 4.32, "r²SCAN": 3.83}, {"member": "75%: a vacancy of O, with amorphous In₃GaZn₂O₈", "note": "At mid-gap HSE06 has the charge +2 when bare, and +3 with the passivant. In HSE06's charge +3 the passivant has left the vacancy's neighbours, and bonds only to O114. That charge's energies and levels are those of the open vacancy with the passivant beside it. Bare: In charge +2 the atoms ended in different forms in HSE06 and r²SCAN, so part of their difference is one of structure.", "HSE06": 3.3, "HISS": 3.41, "r²SCAN": 3.28}]}, {"quantity": "the energy that passivation takes up, in eV, with atoms exchanged with their elements and the Fermi level at mid-gap in the material that each member names", "methods_and_checks": [{"for": ["25%: a vacancy of O, with amorphous InGa₃Zn₂O₈", "75%: a vacancy of O, with amorphous In₃GaZn₂O₈"], "about": "Plane-wave PAW DFT, with waves that fade out about a cutoff of 510 eV and end at 561, the one k-point (¼, ¼, ¼) and 0.01 eV of Gaussian smearing. The meta-GGA r²SCAN and the screened hybrid HSE06 each relaxed all the atoms, at a fixed lattice. The learned potential PET-MAD proposed the forms. Each defect is in its lowest held charge, and a group such as OH is whole unless a note says otherwise. A layer's band edges are calculated apart, in the same functional on a k-mesh, and lined up by the potential at its inner atoms. They are the bulk material's, and lack a thin layer's confinement, though a monolayer's are those of the lone sheet. A crystal's have r²SCAN's shift from spin–orbit coupling, which nothing else has, and a glass's lie in the tails of its bands. Against 10 measured activation energies of H₂'s reaction with dangling bonds and of the H's loss, with zero-point terms, HSE06 was 0.35 eV off on average (16% of their size). That missed our marks, but beat predicting no change between like cases. The others' mean misses were: HISS 0.36 eV (17%), r²SCAN 0.39 eV (18%). At the Si and Ge of a channel, its barriers counted from H₂ in the gas were on average 0.33 eV too low (21%), and its energies to free an H atom 0.48 eV too high (18%). Some of the measured barriers count from H₂ dissolved in the oxide, which could move that first error by 0.1 eV (6%) either way. Those are all in Si, SiGe, SiC or SiO₂, and no other material's, passivant's or step's energy was checked. r²SCAN's anharmonic X–H stretches were on average 2.6% from 12 measured ones, some of them on free surfaces. That failed our check, as it did no better between like cases than predicting no change. Against 10 measured levels of dangling bonds at Si and SiC under SiO₂, HSE06 was 0.58 eV off on average (28% of the gap). That failed our check, as it did no better between like cases than predicting no change. On Si its +1/0 levels were on average 0.31 eV too low (28%), and its 0/−1 levels 0.13 eV too high (12%). On SiC those of a C adatom over a second-layer C, which may not be the measured centre, were 2.01 eV too high (62%). Against 46 measured levels of main-group defects in bulk crystals, placed in the middle of such stacks' channels, HSE06 gave a value for 43, and was 0.13 eV off on average (7% of the gap). That missed our marks, but beat predicting no change between like cases. Against 24 measured levels of transition metals placed likewise, HSE06 was 0.18 eV off on average (13% of the gap). That passed our check. Against 9 measured levels in insulators, which are less surely assigned, HSE06 gave a value for 7, and was 0.54 eV off on average (8% of the insulator's calculated gap), mostly too low. That missed our marks, but beat predicting no change between like cases. Against 36 measured valence offsets at insulators, HSE06 was 0.73 eV off on average (36% of their size), mostly too low. That missed our marks, but beat predicting no change between like cases. HSE06's isotropic hyperfine couplings were a median of 22% from 9 measured ones. That missed our marks, but beat predicting no change between like cases."}, {"for": ["50%: a vacancy of O, with amorphous InGaZnO₄"], "about": "Plane-wave PAW DFT, with waves that fade out about a cutoff of 510 eV and end at 561, the one k-point (¼, ¼, ¼) and 0.01 eV of Gaussian smearing. The meta-GGA r²SCAN and the screened hybrid HSE06 each relaxed all the atoms, at a fixed lattice. The learned potential PET-MAD proposed the forms. Each defect is in its lowest held charge, and a group such as OH is whole unless a note says otherwise. A layer's band edges are calculated apart, in the same functional on a k-mesh, and lined up by the potential at its inner atoms. They are the bulk material's, and lack a thin layer's confinement, though a monolayer's are those of the lone sheet. A crystal's have r²SCAN's shift from spin–orbit coupling, which nothing else has, and a glass's lie in the tails of its bands. Against 10 measured activation energies of H₂'s reaction with dangling bonds and of the H's loss, with zero-point terms, HSE06 was 0.35 eV off on average (16% of their size). That missed our marks, but beat predicting no change between like cases. The others' mean misses were: HISS 0.36 eV (17%), r²SCAN 0.39 eV (18%). At the Si and Ge of a channel, its barriers counted from H₂ in the gas were on average 0.33 eV too low (21%), and its energies to free an H atom 0.48 eV too high (18%). Some of the measured barriers count from H₂ dissolved in the oxide, which could move that first error by 0.1 eV (6%) either way. Those are all in Si, SiGe, SiC or SiO₂, and no other material's, passivant's or step's energy was checked. r²SCAN's anharmonic X–H stretches were on average 2.6% from 12 measured ones, some of them on free surfaces. That failed our check, as it did no better between like cases than predicting no change. Against 10 measured levels of dangling bonds at Si and SiC under SiO₂, HSE06 was 0.58 eV off on average (28% of the gap). That failed our check, as it did no better between like cases than predicting no change. On Si its +1/0 levels were on average 0.31 eV too low (28%), and its 0/−1 levels 0.13 eV too high (12%). On SiC those of a C adatom over a second-layer C, which may not be the measured centre, were 2.01 eV too high (62%). Against 46 measured levels of main-group defects in bulk crystals, placed in the middle of such stacks' channels, HSE06 gave a value for 43, and was 0.13 eV off on average (7% of the gap). That missed our marks, but beat predicting no change between like cases. Against 24 measured levels of transition metals placed likewise, HSE06 was 0.18 eV off on average (13% of the gap). That passed our check. Against 9 measured levels in insulators, which are less surely assigned, HSE06 gave a value for 7, and was 0.54 eV off on average (8% of the insulator's calculated gap), mostly too low. That missed our marks, but beat predicting no change between like cases. Against 36 measured valence offsets at insulators, HSE06 was 0.73 eV off on average (36% of their size), mostly too low. That missed our marks, but beat predicting no change between like cases. HSE06's isotropic hyperfine couplings were a median of 22% from 9 measured ones. That missed our marks, but beat predicting no change between like cases. For amorphous Al₂O₃ on amorphous InGaZnO₄, the HSE06 barrier for holes from amorphous InGaZnO₄ into amorphous Al₂O₃, as a mean over its interfaces, is 1.21 eV (127%) under one laboratory's measurement, and has the opposite sign, so which side's band edge is the higher is probably wrong here."}], "members": [{"member": "25%: a vacancy of O, with amorphous InGa₃Zn₂O₈", "note": "At mid-gap HSE06 has the charge +2 when bare, and +3 with the passivant. In HSE06's charge +3 the passivant has left the vacancy's neighbours, and bonds only to O109. That charge's energies and levels are those of the open vacancy with the passivant beside it. In HSE06's charge +2 the passivant has left the vacancy's neighbours, and bonds only to O67. The vacancy has itself moved or spread, so that charge's energies and levels include a rearrangement, which the bare defect's may lack. In HSE06's charge +1 the passivant has left the vacancy's neighbours, and bonds only to O67. The vacancy has itself moved or spread, so that charge's energies and levels include a rearrangement, which the bare defect's may lack. With the passivant: In HSE06 these atoms have left their sites in the clean stack, by up to 2.6 Å: in charge +2 and +1, O67. The energies and levels of such a charge include that rearrangement. With the passivant: In HSE06's charge +3 the stack has rebonded well beyond the defect, and an atom over 5 Å away has moved by over 1 Å. Its energy and levels include that rearrangement."}, {"member": "50%: a vacancy of O, with amorphous InGaZnO₄", "note": "At mid-gap HSE06 has the charge +2 when bare, and +3 with the passivant. In HSE06's charge +3 the passivant has left the vacancy's neighbours, and bonds only to O93. That charge's energies and levels are those of the open vacancy with the passivant beside it.", "HSE06": -1.87, "HISS": -2.06, "r²SCAN": -1.5}, {"member": "75%: a vacancy of O, with amorphous In₃GaZn₂O₈", "note": "At mid-gap HSE06 has the charge +2 when bare, and +3 with the passivant. In HSE06's charge +3 the passivant has left the vacancy's neighbours, and bonds only to O114. That charge's energies and levels are those of the open vacancy with the passivant beside it. Bare: In charge +2 the atoms ended in different forms in HSE06 and r²SCAN, so part of their difference is one of structure.", "HSE06": -1.03, "HISS": -1.15, "r²SCAN": -0.94}]}, {"quantity": "the level +3/+1 with the passivant, in eV over the valence edge of the material that each member names", "methods_and_checks": [{"for": ["25%: a vacancy of O, with amorphous InGa₃Zn₂O₈", "75%: a vacancy of O, with amorphous In₃GaZn₂O₈"], "about": "Plane-wave PAW DFT, with waves that fade out about a cutoff of 510 eV and end at 561, the one k-point (¼, ¼, ¼) and 0.01 eV of Gaussian smearing. The meta-GGA r²SCAN and the screened hybrid HSE06 each relaxed all the atoms, at a fixed lattice. The learned potential PET-MAD proposed the forms. Each defect is in its lowest held charge, and a group such as OH is whole unless a note says otherwise. A layer's band edges are calculated apart, in the same functional on a k-mesh, and lined up by the potential at its inner atoms. They are the bulk material's, and lack a thin layer's confinement, though a monolayer's are those of the lone sheet. A crystal's have r²SCAN's shift from spin–orbit coupling, which nothing else has, and a glass's lie in the tails of its bands. Against 10 measured activation energies of H₂'s reaction with dangling bonds and of the H's loss, with zero-point terms, HSE06 was 0.35 eV off on average (16% of their size). That missed our marks, but beat predicting no change between like cases. The others' mean misses were: HISS 0.36 eV (17%), r²SCAN 0.39 eV (18%). At the Si and Ge of a channel, its barriers counted from H₂ in the gas were on average 0.33 eV too low (21%), and its energies to free an H atom 0.48 eV too high (18%). Some of the measured barriers count from H₂ dissolved in the oxide, which could move that first error by 0.1 eV (6%) either way. Those are all in Si, SiGe, SiC or SiO₂, and no other material's, passivant's or step's energy was checked. r²SCAN's anharmonic X–H stretches were on average 2.6% from 12 measured ones, some of them on free surfaces. That failed our check, as it did no better between like cases than predicting no change. Against 10 measured levels of dangling bonds at Si and SiC under SiO₂, HSE06 was 0.58 eV off on average (28% of the gap). That failed our check, as it did no better between like cases than predicting no change. On Si its +1/0 levels were on average 0.31 eV too low (28%), and its 0/−1 levels 0.13 eV too high (12%). On SiC those of a C adatom over a second-layer C, which may not be the measured centre, were 2.01 eV too high (62%). Against 46 measured levels of main-group defects in bulk crystals, placed in the middle of such stacks' channels, HSE06 gave a value for 43, and was 0.13 eV off on average (7% of the gap). That missed our marks, but beat predicting no change between like cases. Against 24 measured levels of transition metals placed likewise, HSE06 was 0.18 eV off on average (13% of the gap). That passed our check. Against 9 measured levels in insulators, which are less surely assigned, HSE06 gave a value for 7, and was 0.54 eV off on average (8% of the insulator's calculated gap), mostly too low. That missed our marks, but beat predicting no change between like cases. Against 36 measured valence offsets at insulators, HSE06 was 0.73 eV off on average (36% of their size), mostly too low. That missed our marks, but beat predicting no change between like cases. HSE06's isotropic hyperfine couplings were a median of 22% from 9 measured ones. That missed our marks, but beat predicting no change between like cases."}, {"for": ["50%: a vacancy of O, with amorphous InGaZnO₄"], "about": "Plane-wave PAW DFT, with waves that fade out about a cutoff of 510 eV and end at 561, the one k-point (¼, ¼, ¼) and 0.01 eV of Gaussian smearing. The meta-GGA r²SCAN and the screened hybrid HSE06 each relaxed all the atoms, at a fixed lattice. The learned potential PET-MAD proposed the forms. Each defect is in its lowest held charge, and a group such as OH is whole unless a note says otherwise. A layer's band edges are calculated apart, in the same functional on a k-mesh, and lined up by the potential at its inner atoms. They are the bulk material's, and lack a thin layer's confinement, though a monolayer's are those of the lone sheet. A crystal's have r²SCAN's shift from spin–orbit coupling, which nothing else has, and a glass's lie in the tails of its bands. Against 10 measured activation energies of H₂'s reaction with dangling bonds and of the H's loss, with zero-point terms, HSE06 was 0.35 eV off on average (16% of their size). That missed our marks, but beat predicting no change between like cases. The others' mean misses were: HISS 0.36 eV (17%), r²SCAN 0.39 eV (18%). At the Si and Ge of a channel, its barriers counted from H₂ in the gas were on average 0.33 eV too low (21%), and its energies to free an H atom 0.48 eV too high (18%). Some of the measured barriers count from H₂ dissolved in the oxide, which could move that first error by 0.1 eV (6%) either way. Those are all in Si, SiGe, SiC or SiO₂, and no other material's, passivant's or step's energy was checked. r²SCAN's anharmonic X–H stretches were on average 2.6% from 12 measured ones, some of them on free surfaces. That failed our check, as it did no better between like cases than predicting no change. Against 10 measured levels of dangling bonds at Si and SiC under SiO₂, HSE06 was 0.58 eV off on average (28% of the gap). That failed our check, as it did no better between like cases than predicting no change. On Si its +1/0 levels were on average 0.31 eV too low (28%), and its 0/−1 levels 0.13 eV too high (12%). On SiC those of a C adatom over a second-layer C, which may not be the measured centre, were 2.01 eV too high (62%). Against 46 measured levels of main-group defects in bulk crystals, placed in the middle of such stacks' channels, HSE06 gave a value for 43, and was 0.13 eV off on average (7% of the gap). That missed our marks, but beat predicting no change between like cases. Against 24 measured levels of transition metals placed likewise, HSE06 was 0.18 eV off on average (13% of the gap). That passed our check. Against 9 measured levels in insulators, which are less surely assigned, HSE06 gave a value for 7, and was 0.54 eV off on average (8% of the insulator's calculated gap), mostly too low. That missed our marks, but beat predicting no change between like cases. Against 36 measured valence offsets at insulators, HSE06 was 0.73 eV off on average (36% of their size), mostly too low. That missed our marks, but beat predicting no change between like cases. HSE06's isotropic hyperfine couplings were a median of 22% from 9 measured ones. That missed our marks, but beat predicting no change between like cases. For amorphous Al₂O₃ on amorphous InGaZnO₄, the HSE06 barrier for holes from amorphous InGaZnO₄ into amorphous Al₂O₃, as a mean over its interfaces, is 1.21 eV (127%) under one laboratory's measurement, and has the opposite sign, so which side's band edge is the higher is probably wrong here."}], "members": [{"member": "25%: a vacancy of O, with amorphous InGa₃Zn₂O₈", "note": "In HSE06's charge +3 the passivant has left the vacancy's neighbours, and bonds only to O109. That charge's energies and levels are those of the open vacancy with the passivant beside it. In HSE06's charge +2 the passivant has left the vacancy's neighbours, and bonds only to O67. The vacancy has itself moved or spread, so that charge's energies and levels include a rearrangement, which the bare defect's may lack. In HSE06's charge +1 the passivant has left the vacancy's neighbours, and bonds only to O67. The vacancy has itself moved or spread, so that charge's energies and levels include a rearrangement, which the bare defect's may lack. With the passivant: In HSE06 these atoms have left their sites in the clean stack, by up to 2.6 Å: in charge +2 and +1, O67. The energies and levels of such a charge include that rearrangement. With the passivant: In HSE06's charge +3 the stack has rebonded well beyond the defect, and an atom over 5 Å away has moved by over 1 Å. Its energy and levels include that rearrangement.", "HSE06": 3.02, "HISS": 3.73, "TASK": 2.14, "r²SCAN": 2.04}, {"member": "50%: a vacancy of O, with amorphous InGaZnO₄", "note": "In HSE06's charge +3 the passivant has left the vacancy's neighbours, and bonds only to O93. That charge's energies and levels are those of the open vacancy with the passivant beside it.", "HSE06": 2.61, "HISS": 3.2, "TASK": 1.53, "r²SCAN": 1.62}, {"member": "75%: a vacancy of O, with amorphous In₃GaZn₂O₈", "note": "In HSE06's charge +3 the passivant has left the vacancy's neighbours, and bonds only to O114. That charge's energies and levels are those of the open vacancy with the passivant beside it. Bare: In charge +2 the atoms ended in different forms in HSE06 and r²SCAN, so part of their difference is one of structure.", "HSE06": 1.94, "HISS": 2.49, "TASK": 0.78, "r²SCAN": 0.98}], "agreement": {"margin": 0.05, "HISS against HSE06": {"on_each_member's_sign": {"agree": 3, "disagree": 0}, "on_each_pair's_order": {"agree": 3, "disagree": 0}, "mean_difference": 0.617, "mean_absolute_difference_as_percent_of_the_mean_size": 24.4, "mean_absolute_difference_in_changes_between_members_as_percent_of_their_mean_size": 14.8}, "TASK against HSE06": {"on_each_member's_sign": {"agree": 3, "disagree": 0}, "on_each_pair's_order": {"agree": 3, "disagree": 0}, "mean_difference": -1.04, "mean_absolute_difference_as_percent_of_the_mean_size": 41.2, "mean_absolute_difference_in_changes_between_members_as_percent_of_their_mean_size": 25.9}, "r²SCAN against HSE06": {"on_each_member's_sign": {"agree": 3, "disagree": 0}, "on_each_pair's_order": {"agree": 3, "disagree": 0}, "mean_difference": -0.977, "mean_absolute_difference_as_percent_of_the_mean_size": 38.7, "mean_absolute_difference_in_changes_between_members_as_percent_of_their_mean_size": 2.8}}}]}